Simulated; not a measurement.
{"formula": "Rh2NiGe", "space_group": "Fmmm", "property": "electric field gradients and quadrupole couplings", "method": {"name": "r²SCAN", "program": "our DFT code", "known_error": "In our tests on 74 crystals, none a known magnet or with a U, 83 quadrupole couplings lay typically 10% from the measured ones, but small ones can be far off, and in four salts with nearly degenerate d orbitals Fe's Mössbauer splittings were mostly 1.6 to 3 times too large."}, "notes": ["The gradients are for atoms at rest. Vzz is the tensor's principal value of largest size. A coupling is the size of eQVzz/h, for the isotope's tabulated quadrupole moment Q (Stone, IAEA, INDC(NDS)-0833, 2021). A site's number counts its element's sites in the structure's order.", "The gradient at Ni is less sure than the known error says. In our repeats of gradients over 0.3 × 10²¹ V/m² that passed our other checks, our DFT code's and VASP's sizes differed by over a quarter at 17 of 48 sites of Ni and 12 of 44 of Ir, against 4% of all others.", "The gradients are those of the magnetic state, whose order, uneven filling of the orbitals or slight distortion can give a site a gradient or an asymmetry that the structure's symmetry forbids. Where it makes a site's atoms differ, the largest is given. An NQR line leaves out the hyperfine field of that order, which would split it.", "The remaining notes are on the crystal's structure and ground state.", "r²SCAN can give a metal moments that are too large, or that the real one lacks, and can choose the wrong order."], "caution": "Some of these results are doubtful; see the notes after them.", "structure": {"cell": {"a": 6.733, "b": 7.802, "c": 7.916}, "sites": [["Rh", "8f", 0.25, 0.25, 0.25], ["Rh", "8g", 0.2061, 0, 0], ["Ni", "8h", 0, 0.2804, 0], ["Ge", "8i", 0, 0, 0.2701]], "relaxed_in": "r²SCAN", "starting_structure": "a calculated one from the Alexandria database"}, "values": {"sites": {"Rh1": {"Vzz_1e21_V_per_m2": -6.4, "asymmetry": 0.27}, "Rh2": {"Vzz_1e21_V_per_m2": -1.45, "asymmetry": 0.17}, "Ni": {"Vzz_1e21_V_per_m2": -2.02, "asymmetry": 0.63, "isotope": "61Ni", "quadrupole_coupling_size_MHz": 7.92, "highest_NQR_line_MHz": 4.22}, "Ge": {"Vzz_1e21_V_per_m2": 1.22, "asymmetry": 0.41, "Vzz_axis": "along a", "isotope": "73Ge", "quadrupole_coupling_size_MHz": 5.79, "highest_NQR_line_MHz": 0.952}}}, "ground_state": {"method": "r²SCAN", "program": "our DFT code", "energy_above_hull_meV_per_atom": 61, "magnetic_order": "ferromagnetic", "kind_of_order_is_decided_in_this_method": false}, "notes_on_the_results": {"notes": ["By Löwdin's projections, Ge's p orbital along the axis of Vzz holds 0.91 electrons, and the two across it 0.98 each on average. These counts move charge from anions to cations, so they compare only between sites with like neighbours, and to about 0.03 electron. In our tests an imbalance of under 0.2 electron followed the gradient poorly.", "At Rh1, Rh2 and Ni, a coarser mesh of k-points may change the gradient by up to a quarter, or by 0.04 × 10²¹ V/m² where it is small.", "The remaining notes are on the crystal's structure and ground state.", "Another structure of this formula, one built by analogy with a form of Rh₂MnGe, in space group Fm-3m, lies 27 meV per atom below the crystal.", "The magnetic order is undecided, since the lowest states are too close to rank with confidence."]}, "run_times": {"this_property": ["Our DFT code, r²SCAN single point with electric field gradients, 2 runs (8 atoms, spin-polarised): 51 s (13×13×13 k-mesh) and 61 s (16×16×16 k-mesh) on 16 vCPUs (AMD EPYC).", "Our DFT code, r²SCAN single point (8 atoms, 10×10×10 k-mesh, spin-polarised): 60 s on 16 vCPUs (Intel Xeon).", "Together these used 46 vCPU-minutes."]}}